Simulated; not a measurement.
{"property": "core-level binding energies and their shifts (XPS)", "surface": "hydroxylated monoclinic HfO₂(-111), with 2.3 terminal OH and 2.3 bridging OH per nm²", "species": "Si(OEt)4 (tetraethoxysilane), adsorbed whole. 2 of its O are each bonded to 1 Hf of the surface; its Si is bonded to 2 O of the surface. It accepts 1 hydrogen bond.", "structure_from": "r²SCAN+rVV10 in our DFT code relaxed it, after a search with a learned potential. It's the lowest structure found in which the adsorbate stays whole, and its reactions, which may lead lower, weren't searched for. In that functional it lies at -2.64 eV from the clean slab and the free adsorbate.", "series": ["Core levels after adsorption of the compounds SiX4 on hydroxylated monoclinic HfO₂(-111), with 2.3 terminal OH and 2.3 bridging OH per nm², changing the ligands", "Core levels after adsorption of Si(OEt)4 on hydroxylated crystalline oxides, changing the oxide", "Core levels after adsorption of Si(OEt)4 on hydroxylated HfO₂, changing its form and face", "Core levels after adsorption of Si(OEt)4 on the metals, nitrides and oxides that meet in selective deposition, changing the surface", "Core levels after adsorption of Si(OEt)4 on monoclinic HfO₂(-111), changing how the surface is ended"], "slab": "The slab was cut from the bulk crystal, with 3 trilayers, of which the lowest is held. Water was split on it, at places that were sought with the learned potential PET-MAD and ranked in r²SCAN+rVV10. Its back has the same ending, which is held too. Here its cell has 32 H, 82 O, 36 Hf, Si and 8 C in all, on 1.31 nm², which makes 0.76 of the added species per nm². A terminal OH can lean over to bridge two Hf at almost no change of energy, so an adsorbate can move it. On the like face of ZrO₂ every OH is bridging.", "definition": "A binding energy is the energy that takes one electron out of that atom's core shell, with the other electrons relaxed and the nuclei held, as in the main line of an X-ray photoelectron spectrum (XPS). It counts from the clean face's vacuum level, with the substrate's own lines held where they are on the clean face, as spectra are aligned in practice. A measured spectrum counts from the sample's Fermi level, and so lies several eV lower, so it's the distances between the lines here, the substrate's included, that compare with one. A shift is this line less the other, so that a positive one is a higher binding energy. Its initial-state part is the change in the depth of the shell's Kohn–Sham level without a hole, and its final-state part is the rest, which is negative where the hole is better screened. Satellites, multiplets and vibrations are left out.", "method": "Plane-wave PAW DFT in VASP 6.6.1, in r²SCAN, HSE06 and PBEsol, all on that one structure, with a cutoff of 450 eV, real-space projectors, Gaussian smearing of 0.05 eV, the Γ point, and the Coulomb kernel cut off across the vacuum. The PAW files are H, O, Hf_sv_GW, Si_GW and C. Each energy is the difference of two self-consistent total energies, with and without the hole (ΔSCF). The hole is spherical and has no spin, and the rest of the core is frozen. The runs have no spin. The electron leaves the slab. Our own classical correction turns the thin slab, with a hole in every cell, into a thick solid with one hole. It treats the hole as a charge in a layered dielectric (after Komsa and Pasquarello, Phys. Rev. Lett. 110, 095505, 2013), whose permittivity is the slab's own answer to a field in r²SCAN. With a hole the bands' fillings are held, with few or no empty bands, so VASP's warnings of too few bands and of their order are expected. The energy is minimised until a step gains under 3 meV, or for at most 16 steps (twice, if those still gain over 30), in PBEsol from the ground state's orbitals, and then in each other functional from the last one's. That aims at the state which grows out of the ground state, though where the hole pulls an empty level down, electrons can drift into it. Charges are Bader's, from critic2, and count the hole's own. They're only a rough guide to a shift, since a hole makes its atom's basin swell, and the border between two atoms of one element moves easily. So a species' gain of Bader electrons overstates what the hole draws from the slab, most of all where its atom is bonded to the surface. A bond here is a distance within about 0.4 Å of the sum of two covalent radii.", "scale": "The calculation gives only differences, so each functional is made to match one measured line of each element, which no shift depends on: Si 2p3/2 at 107.1 eV in SiH4 gas (our estimate from the 107.3 eV that Ozaki et al., 2016 give for Si 2p, which we take for the doublet's centre); O 1s at 539.9 eV in H2O gas (as given by Ozaki et al., 2016); C 1s at 290.84 eV in CH4 gas (as given by Wang and Chong, 2025); Hf 4f7/2 at 14.2 eV from the Fermi level in hafnium (as given by the X-Ray Data Booklet), with HSE06 made to match r²SCAN on HfCl4 gas instead. ", "known_errors": "Our lab check was on OH, water and small molecules on oxides, half of them on TiO₂. r²SCAN missed 14 measured shifts between two lines of one element in one sample by 0.30 eV on average, or 11% of their mean size (HSE06 by 0.31 eV and PBEsol by 0.29 eV), and by 1.1 at most, and had the right sign in 14 of the 14 of 0.2 eV or more. It missed 4 distances between lines of unlike elements by 0.34 eV on average, or 0.16% (HSE06 by 0.26 eV and PBEsol by 0.53 eV), and by 0.5 at most. That met our own marks. It had no case like this one, with such a species on this sort of substrate, so these values' errors may be larger. A transition metal's own line in a compound is less sure: r²SCAN missed 6 measured shifts of Ti, Cr, Fe and Co between gases by 0.45 eV on average, or 18% (HSE06 by 0.30 eV). The scale of Hf is set in a metallic crystal, and carries over to other materials less well. On such scales r²SCAN's binding energies of gases were off from measurements by -0.1 to +0.1 eV for Sn, -1.2 to -0.3 eV for Ti, -1.1 to -0.3 eV for Cr, +0.3 to +0.4 eV for Fe and +0.2 to +0.9 eV for Co (at most 0.3%), and no other element was tested. A distance between such a line and another element's has that error too, and shifts between like compounds should be surer. On the molecules by which we chose the PAW files, r²SCAN's shifts differed on average from those of all-electron PySCF, whose whole core relaxes, by 0.18 eV for Si (7%; 6 molecules; 0.11 eV in the final-state part alone), 0.03 eV for O (2%; 8 molecules; 0.05 eV in the final-state part alone), 0.05 eV for C (1%; 10 molecules; 0.03 eV in the final-state part alone) and 0.04 eV for Hf (2%; 3 molecules; 0.25 eV in the final-state part alone). In tests on a few insulators and semiconductors, a line moved by 0.03 eV on average and 0.16 at most with the holes twice as far apart, at the same coverage (21 holes, in PBEsol); by 0.03 eV on average and 0.10 at most with a thicker slab (9 holes, in PBEsol); by 0.01 eV on average and 0.08 at most with a finer k-mesh (15 holes, in PBEsol); by 0.03 eV on average and 0.13 at most with a cutoff of 600 eV and exact projectors (9 holes, in r²SCAN). Between our thin slabs of one compound, the distance of the substrate's own lines from each other varies by up to about 0.4 eV (0.7 in SrTiO₃). No shift of a surface species from a free molecule was checked against measurements, and such a one also has the error of the face's vacuum level. The lines are for this coverage, and include the field of the species in the other cells. In three PBEsol tests outside metals, a quarter of the coverage moved a line by 0.14 to 0.37 eV, or 14 to 27% of the species' change to the vacuum level. A line also depends on its structure: bonds 0.02 Å shorter moved one molecule's Hf 4f by 0.22 eV.", "substrate": {"about": "Its own lines are of a hole on one atom near the clean slab's middle, which is only 5 Å under its outermost atoms, moved by their initial-state shifts to the mean of that element's atoms there.", "binding_energy_eV": {"Hf 4f7/2": {"r²SCAN": 21.33, "HSE06": 21.31, "PBEsol": 20.97}, "O 1s": {"r²SCAN": 535.2, "HSE06": 535.2, "PBEsol": 535.35}}, "standard_deviation_of_those_atoms'_levels_in_r²SCAN_eV": {"Hf": 0.05, "O": 0.21}, "electronic_permittivity_in_the_slab's_middle_in_r²SCAN": 4.5, "change_of_the_vacuum_level_from_the_clean_face's_in_r²SCAN_eV": -0.6}, "lines": [{"line": "Si 2p3/2", "atom": "Si1", "which_is": "Si in Si(OEt)4, bonded to 4 O, and to 2 O of the surface", "atoms_like_it_with_itself": 1, "bond_lengths_ang": {"O": [1.7, 1.76, 1.79, 1.83], "surface O": [1.83, 1.85]}, "height_over_the_clean_face's_outermost_heavy_atom_ang": 0.6, "binding_energy_eV": {"r²SCAN": 107.44, "HSE06": 107.48, "PBEsol": 107.19}, "shifts": [{"from": "free Si(OEt)4's Si bonded to 4 O", "eV": {"r²SCAN": -0.06, "HSE06": -0.07, "PBEsol": -0.17}, "initial-state_part_in_r²SCAN_eV": 1.4, "final-state_part_in_r²SCAN_eV": -1.46}], "in_r²SCAN": {"bader_charge_without_and_with_the_hole_e": [3.23, 3.31], "species'_gain_of_bader_electrons_with_the_hole": 0.38, "correction_for_the_hole's_images_already_included_eV": 2.73}}, {"line": "O 1s", "atom": "O2", "which_is": "O in Si(OEt)4, bonded to C and Si, and to Hf of the surface", "atoms_like_it_with_itself": 2, "bond_lengths_ang": {"C": [1.44], "Si": [1.79], "surface Hf": [2.21]}, "height_over_the_clean_face's_outermost_heavy_atom_ang": 0.4, "binding_energy_eV": {"r²SCAN": 536.75, "HSE06": 536.73, "PBEsol": 536.84}, "shifts": [{"from": "the substrate's own line", "eV": {"r²SCAN": 1.54, "HSE06": 1.54, "PBEsol": 1.49}, "initial-state_part_in_r²SCAN_eV": 0.63, "final-state_part_in_r²SCAN_eV": 0.91}, {"from": "free Si(OEt)4's O bonded to C and Si", "eV": {"r²SCAN": -0.81, "HSE06": -0.81, "PBEsol": -0.82}, "initial-state_part_in_r²SCAN_eV": 0.71, "final-state_part_in_r²SCAN_eV": -1.52}], "in_r²SCAN": {"bader_charge_without_and_with_the_hole_e": [-1.35, -0.8], "species'_gain_of_bader_electrons_with_the_hole": 0.19, "range_of_the_like_atoms'_initial-state_shifts_from_this_one_eV": [0.0, 0.12], "correction_for_the_hole's_images_already_included_eV": 2.69}}, {"line": "C 1s", "atom": "C3", "which_is": "C in Si(OEt)4, bonded to 2 H, O and C", "atoms_like_it_with_itself": 4, "bond_lengths_ang": {"H": [1.1, 1.1], "O": [1.41], "C": [1.52]}, "height_over_the_clean_face's_outermost_heavy_atom_ang": 3.5, "binding_energy_eV": {"r²SCAN": 291.33, "HSE06": 291.38, "PBEsol": 291.31}, "shifts": [{"from": "free Si(OEt)4's C bonded to 2 H, O and C", "eV": {"r²SCAN": -0.66, "HSE06": -0.66, "PBEsol": -0.68}, "initial-state_part_in_r²SCAN_eV": 0.32, "final-state_part_in_r²SCAN_eV": -0.98}], "in_r²SCAN": {"bader_charge_without_and_with_the_hole_e": [0.57, -0.54], "species'_gain_of_bader_electrons_with_the_hole": 0.14, "range_of_the_like_atoms'_initial-state_shifts_from_this_one_eV": [-0.18, 0.13], "correction_for_the_hole's_images_already_included_eV": 3.09}}, {"line": "O 1s", "atom": "O4", "which_is": "O in Si(OEt)4, bonded to C and Si", "atoms_like_it_with_itself": 2, "bond_lengths_ang": {"C": [1.41], "Si": [1.7]}, "height_over_the_clean_face's_outermost_heavy_atom_ang": 2.2, "binding_energy_eV": {"r²SCAN": 536.36, "HSE06": 536.33, "PBEsol": 536.47}, "shifts": [{"from": "the substrate's own line", "eV": {"r²SCAN": 1.15, "HSE06": 1.13, "PBEsol": 1.12}, "initial-state_part_in_r²SCAN_eV": -0.22, "final-state_part_in_r²SCAN_eV": 1.37}, {"from": "free Si(OEt)4's O bonded to C and Si", "eV": {"r²SCAN": -1.2, "HSE06": -1.22, "PBEsol": -1.19}, "initial-state_part_in_r²SCAN_eV": -0.14, "final-state_part_in_r²SCAN_eV": -1.06}], "in_r²SCAN": {"bader_charge_without_and_with_the_hole_e": [-1.38, -0.79], "species'_gain_of_bader_electrons_with_the_hole": 0.16, "range_of_the_like_atoms'_initial-state_shifts_from_this_one_eV": [0.0, 0.22], "correction_for_the_hole's_images_already_included_eV": 2.95}}, {"line": "C 1s", "atom": "C5", "which_is": "C in Si(OEt)4, bonded to 3 H and C", "atoms_like_it_with_itself": 4, "bond_lengths_ang": {"H": [1.09, 1.09, 1.09], "C": [1.51]}, "height_over_the_clean_face's_outermost_heavy_atom_ang": 1.8, "binding_energy_eV": {"r²SCAN": 289.73, "HSE06": 289.75, "PBEsol": 289.69}, "shifts": [{"from": "free Si(OEt)4's C bonded to 3 H and C", "eV": {"r²SCAN": -0.7, "HSE06": -0.69, "PBEsol": -0.75}, "initial-state_part_in_r²SCAN_eV": 0.4, "final-state_part_in_r²SCAN_eV": -1.1}], "in_r²SCAN": {"bader_charge_without_and_with_the_hole_e": [0.08, -1.11], "species'_gain_of_bader_electrons_with_the_hole": 0.1, "range_of_the_like_atoms'_initial-state_shifts_from_this_one_eV": [-0.11, 0.08], "correction_for_the_hole's_images_already_included_eV": 2.84}}, {"line": "Hf 4f7/2", "atom": "Hf6", "which_is": "surface Hf bonded to 6 O, and to O of the species", "atoms_like_it_with_itself": 2, "bond_lengths_ang": {"O": [2.03, 2.09, 2.14, 2.15, 2.19, 2.26], "species O": [2.16]}, "height_over_the_clean_face's_outermost_heavy_atom_ang": -1.6, "binding_energy_eV": {"r²SCAN": 21.32, "HSE06": 21.32, "PBEsol": 20.95}, "shifts": [{"from": "the substrate's own line", "eV": {"r²SCAN": -0.01, "HSE06": 0.01, "PBEsol": -0.02}, "initial-state_part_in_r²SCAN_eV": -0.11, "final-state_part_in_r²SCAN_eV": 0.1}], "in_r²SCAN": {"bader_charge_without_and_with_the_hole_e": [2.66, 2.81], "range_of_the_like_atoms'_initial-state_shifts_from_this_one_eV": [0.0, 0.13], "correction_for_the_hole's_images_already_included_eV": 2.48}}, {"line": "O 1s", "atom": "O7", "which_is": "surface O bonded to 3 Hf, and to Si of the species", "atoms_like_it_with_itself": 1, "bond_lengths_ang": {"Hf": [2.21, 2.26, 2.34], "species Si": [1.83]}, "height_over_the_clean_face's_outermost_heavy_atom_ang": -1.2, "binding_energy_eV": {"r²SCAN": 535.46, "HSE06": 535.46, "PBEsol": 535.59}, "shifts": [{"from": "the substrate's own line", "eV": {"r²SCAN": 0.25, "HSE06": 0.27, "PBEsol": 0.24}, "initial-state_part_in_r²SCAN_eV": -0.09, "final-state_part_in_r²SCAN_eV": 0.34}], "in_r²SCAN": {"bader_charge_without_and_with_the_hole_e": [-1.44, -0.87], "correction_for_the_hole's_images_already_included_eV": 2.53}}, {"line": "O 1s", "atom": "O8", "which_is": "surface O bonded to H and Hf, and to Si of the species", "atoms_like_it_with_itself": 1, "bond_lengths_ang": {"H": [0.96], "Hf": [2.1], "species Si": [1.85]}, "height_over_the_clean_face's_outermost_heavy_atom_ang": 0.1, "binding_energy_eV": {"r²SCAN": 537.2, "HSE06": 537.18, "PBEsol": 537.2}, "shifts": [{"from": "the substrate's own line", "eV": {"r²SCAN": 2.0, "HSE06": 1.98, "PBEsol": 1.85}, "initial-state_part_in_r²SCAN_eV": 0.73, "final-state_part_in_r²SCAN_eV": 1.27}], "in_r²SCAN": {"bader_charge_without_and_with_the_hole_e": [-1.38, -0.85], "correction_for_the_hole's_images_already_included_eV": 2.64}}], "agreement_of_the_functionals": {"shifts_whose_sign_they_agree_on": 8, "shifts_whose_sign_they_disagree_on": 0, "other_shifts_within_0.1_eV_of_zero_in_one_or_more": 2, "their_mean_span": "0.05 eV, or 6% of the shifts' mean size"}, "clean_face's_top_atoms'_binding_energies_in_r²SCAN_eV": ["O bonded to H and Hf, 0.0 Å deep: 535.96", "Hf bonded to 7 O, 1.9 Å deep: 21.28", "Hf bonded to 7 O, 2.2 Å deep: 21.59", "O bonded to H and 2 Hf, 0.6 Å deep: 536.22", "O bonded to 3 Hf, 1.3 Å deep: 534.75", "O bonded to 3 Hf, 1.2 Å deep: 535.15", "Hf bonded to 6 O, 1.9 Å deep: 21.52", "O bonded to 4 Hf, 2.8 Å deep: 535.51", "O bonded to 3 Hf, 2.0 Å deep: 534.75", "O bonded to 3 Hf, 1.7 Å deep: 535.11", "O bonded to 3 Hf, 3.2 Å deep: 535.19"], "structure": {"about": "In Å, with z along the outward normal. The atoms with lines are numbered, and the rest of the species and the slab's nearest atoms follow.", "cell_ang": [[11.87, 0.0, 0.0], [-4.945, 11.033, 0.0], [0.0, 0.0, 27.0]], "atoms": ["Si1 0.00 0.00 0.00", "O2 0.04 -1.77 -0.28", "C3 -0.05 0.10 2.82", "O4 -0.68 -0.01 1.56", "C5 1.46 3.31 1.19", "Hf6 1.05 2.10 -2.21", "O7 0.20 0.05 -1.82", "O8 -1.77 0.13 -0.54", "C -1.47 -3.16 1.10", "C -0.06 -2.74 0.77", "H -2.09 -2.28 1.29", "H -1.46 -3.76 2.01", "H -1.91 -3.76 0.31", "H 0.54 -3.61 0.46", "H 0.42 -2.34 1.66", "C 0.10 2.79 0.79", "O 0.20 1.80 -0.25", "H 1.36 4.06 1.98", "H 2.10 2.50 1.55", "H 1.98 3.78 0.35", "H -0.41 2.32 1.63", "H -0.53 3.59 0.41", "C -1.04 0.67 3.82", "H -1.37 1.66 3.53", "H -1.91 0.02 3.89", "H -0.58 0.73 4.81", "H 0.84 0.74 2.75", "H 0.28 -0.88 3.17", "C 3.91 -0.51 1.25", "C 2.49 -1.01 1.05", "O 1.69 0.03 0.50", "H 3.92 0.35 1.91", "H 4.51 -1.30 1.71", "H 4.38 -0.23 0.31", "H 2.49 -1.89 0.39", "H 2.08 -1.32 2.02", "H -2.41 0.04 0.16", "H 2.50 0.76 -0.52", "O 2.32 3.66 -2.46", "O 2.00 1.08 -3.77", "Hf -1.97 0.46 -2.60", "O 2.83 1.27 -1.33", "O -0.72 2.01 -3.42", "O -0.05 3.96 -1.87", "H -3.84 -3.31 -0.67", "Hf 0.52 -2.06 -2.42", "O 3.41 -3.89 -0.64", "O -6.31 0.15 -1.83", "O -0.73 -3.68 -1.89", "O -3.62 -2.60 -1.28", "O -1.50 -1.50 -3.21", "O 4.31 4.78 -0.65", "H 4.23 -3.95 -0.15", "O 2.56 -1.42 -2.35", "O -3.90 -0.09 -2.37", "H 4.93 4.34 -0.05", "H 2.59 -5.43 -0.89", "O -3.06 2.28 -2.43", "O 2.07 -6.18 -1.27", "O 1.64 -3.82 -2.53"]}, "run_times": ["the ground state of a slab in VASP, in PBEsol and then r²SCAN and then HSE06, with its answer to a field (159 atoms): 4,137 s on 16 vCPUs (AMD EPYC).", "a core hole of a slab in VASP, in PBEsol and then r²SCAN and then HSE06, 8 runs (159 atoms): 2,293 to 4,152 s each on 16 vCPUs (AMD EPYC, Intel Xeon)."]}